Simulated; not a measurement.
{"step": "CoCp(CO)2* → Co(CO)2* + (Cp)*", "covered_by": "H*, 12 in the cell, or 8.1 a nm²", "abbreviations": {"Cp": "cyclopentadienyl, C5H5"}, "face": "CoSi₂(111)", "about": "Part of a network of reactions for the thermal atomic layer deposition of CoSi2 on itself. The slab was cut from the crystal at rev-vdW-DF2's lattice (a = 5.349 Å), and is 10.7 Å thick, with its lowest 50% of atoms held and Si outermost. In rev-vdW-DF2 it had the lowest surface energy of 18 endings of 9 low-index faces that aren't polar, each in its smallest cell, at chemical potentials midway between those of the film's equilibria with its two neighbouring solids. In rev-vdW-DF2's tests of this slab with Cl, CO and an adatom, a finer k-mesh than the energies' moved an energy of adsorption by up to 0.02 eV (1.6%), a wider cell (where the site was the same) by 0.01 eV (1.2%), and more held layers by 0.09 eV (7.5%), where the percentages are of those energies' mean size.", "method": "Plane-wave PAW DFT in our DFT code. rev-vdW-DF2 made the structures and vibrations, from starts that learned potentials proposed, and r²SCAN+rVV10, optB88-vdW and RPBE are single points on those structures. optB88-vdW is close kin to rev-vdW-DF2, so their agreement shows little. RPBE has no dispersion, so it binds large fragments too weakly, to the slab and to each other. A star marks what is adsorbed. Energies are electronic, with no zero-point energy unless they say so. PET-MAD ran with D3 dispersion. The slab is Co48Si96, with its lowest 72 atoms held, in a cell of 1.49 nm² by 27.5 Å, with a dipole correction. Its k-mesh is 2×2 shifted for structures and 3×3 shifted for energies, which are extrapolated from a Gaussian smearing of 0.2 eV. Each energy had a search for lower electronic states. rev-vdW-DF2's also tested for a magnet, and the other methods have spin only where it found one. In a bond or a structure the slab's atoms are marked (s) and the layer's (l), and z is from the slab's highest atom under the layer alone. Atoms count as bonded within 1.22 times the sum of their covalent radii plus 0.1 Å, and hollows of different stacking aren't told apart. Wavenumbers are with the slab held still, so by the reduced mass the stretch of a bond to one of its atoms is too low, by up to about half where that atom is much the lighter. The layer is held still too, so the stretch of a heavy atom's bond to one of its light atoms can be several times too low. The layer's copies are spectators, and whatever the equation names is added to them. Every structure has that same count, which stay whole on the slab but are arranged anew, and its energy is taken against the layer alone, as its own search arranged it, which needn't be the lowest way. What is added can squeeze the spectators into the rest of a small cell, which can cost more than on a wide face at this coverage. Only a metal atom that is added, bare or in a complex, may bond to spectators, and not if one of its ligands is their like. Any other bond to one counts as another species, and so as another step. Whether such a layer would form, or last at a process's temperature, isn't tested here. Each reactant and product is at its lowest found, in a cell of its own with the whole layer. But CoCp(CO)2* was sought by landing the free molecule, so a lower form may lie behind a barrier. A path may pass through such a form, and the values still count from the given one.", "the_layer_alone_in_rev-vdW-DF2": {"copies_by_their_bonds": {"H to 1 Co and 1 Si": 12}}, "search": "The learned potential PET-MAD began 32 scans, tried tops in 96 further arrangements of the spectators, and refined the lowest. DFT tried 3 of its lowest paths, and a lower one may exist. Moves between sites, of the spectators too, are taken to be faster than the step.", "known_errors": ["Against 15 barriers of small molecules on Ru, Rh, Ir and NiAl, derived from measurements (three are those of functionals that match molecular beams, one of them RPBE), the mean absolute error was 0.41 eV (46% of the mean size) in rev-vdW-DF2, 0.50 (55%) in r²SCAN+rVV10, 0.35 (39%) in optB88-vdW and 0.16 (18%) in RPBE. On average rev-vdW-DF2 put the 7 from the gas 0.56 eV (77%) too low, the 5 splittings on the surface 0.29 eV (31%) too low and the 3 recombinations 0.28 eV (22%) too high. In rev-vdW-DF2, 29 differences between them of over 0.2 eV (0.87 on average) were 58% off, and 86% had the right sign. So rev-vdW-DF2 missed our pass mark (0.2 eV and 25%, with differences under 50% off and 85% right in sign). RPBE met it. Trends between faces are barely tested. No measured case had a halogen, a precursor or a large ligand, or was on Mo or a silicide.", "In all 26 whole reactions that were checked against tabulated enthalpies (of metal halides, carbonyls and RuO₄), all four methods put the way from the gaseous precursor to the film too far uphill, by a mean 1.6 to 1.9 eV a molecule (47% to 57% of the mean size). Their spread doesn't show this error, and how it's shared among the steps is unknown.", "That check is of clean faces. Among spectators only two values were checked, water's binding among O on Ru and CO's barrier to burning among O on Rh (with 0.44 of a layer, against the measured 0.5), and the mean absolute error was 0.18 eV (20% of the mean size) in rev-vdW-DF2, 0.33 (37%) in r²SCAN+rVV10, 0.18 (21%) in optB88-vdW and 0.27 (30%) in RPBE. These are too few for a pass.", "A lower arrangement may exist. A fragment that is no step's reactant has seldom had such a start.", "Of 161 random states and tops on covered faces, a search twice as long from another seed found one lower by over 0.1 eV for 29 (18%), by 1.12 eV at most, and only a higher one for 25. It found one for 1 of the 2 that had none.", "In 14 random cases with no spin in the narrower cells, VASP's r²SCAN+rVV10 gave the saddles' heights over their two ends within 0.008 eV of this program's on average (1.0% of their mean size), and 0.04 eV at worst."], "outcome": "The top is a saddle that was converged on DFT's forces, with a negative curvature along its mode. DFT relaxations from its two sides gave the structures before and after it. Those could stop at 0.05 eV/Å, so either may be a shelf and no true minimum. It's the highest point of a path of several stages, not all of which DFT followed. The reactants are still whole on both sides of this saddle, so it only changes how they're bound. A further search went on from there towards the products, and its top lies 0.56 eV lower in rev-vdW-DF2, though that is no converged saddle.", "top_above_the_reactants_eV": {"covered": {"rev-vdW-DF2": 0.7, "r²SCAN+rVV10": 0.82, "optB88-vdW": 0.7, "RPBE": 0.8, "range": "0.12 eV, 16% of their mean size (0.12 eV without RPBE)"}, "clean": {"rev-vdW-DF2": 0.69, "r²SCAN+rVV10": 0.84, "optB88-vdW": 0.72, "RPBE": 0.81}}, "top_above_the_free_molecule_eV": {"covered": {"r²SCAN+rVV10": -0.44, "optB88-vdW": -0.9, "RPBE": 0.91, "signs": "differ, but only by RPBE's"}, "clean": {"rev-vdW-DF2": -0.64, "r²SCAN+rVV10": -0.79, "optB88-vdW": -0.6, "RPBE": 0.86}}, "rise_of_the_top_from_the_clean_face_eV": {"r²SCAN+rVV10": 0.34, "optB88-vdW": -0.3, "RPBE": 0.04, "signs": "differ"}, "entrance": "PET-MAD pressed the molecule through the layer onto the slab and lifted it off in several ways, and DFT relaxed only the highest point of the lowest one or two, with the height of its centre held and springs that keep its bonds from stretching far, which can raise it. A point whose layer then moved by over 0.8 Å is passed over, so the easiest way in may be lower. It lay 3.3 Å from the slab, and at -0.36 eV against the free molecule in rev-vdW-DF2. So no clear barrier over the gas was seen, but the potential may hide one further in.", "rates": {"about": "By transition-state theory, at kT/h over the highest in free energy of the top and the two sides, with no tunnelling, diffusion or count of equivalent paths. Where two fragments meet, a constant is per site, and is to be multiplied by both coverages. The adsorbate's atoms vibrate harmonically on a rigid slab, with imaginary modes and those under 50 cm⁻¹ raised to that, which understates the entropy of what is loosely bound. They leave out the layer's own vibrations and the entropy of its arrangements. The products apart have no energy here, so no rise to them is counted.", "°C": [200, 300, 400], "forward": {"rev-vdW-DF2_zero_point_change_to_the_top_eV": -0.07, "rev-vdW-DF2_prefactor_over_the_top_at_300_°C_per_s": "5.8e+12", "log10_rate_constant_per_s": {"rev-vdW-DF2": [6.0, 7.2, 8.0], "r²SCAN+rVV10": [4.7, 6.1, 7.2], "optB88-vdW": [5.9, 7.2, 8.0], "RPBE": [4.9, 6.3, 7.3], "range": [1.3, 1.1, 0.8], "range_without_RPBE": [1.3, 1.1, 0.8]}}, "from_the_gas": {"about": "Of an ideal gas that is trapped at every collision, and then either leaves or takes this step, on 15 sites a nm². It assumes a free way to where the path begins, which may be a ready hole in the layer, so the real chance may be orders of magnitude lower.", "collisions_per_site_and_s_at_10_Pa": [6000.0, 5500.0, 5000.0], "log10_chance_per_collision_if_the_way_in_is_free": {"rev-vdW-DF2": [0.0, -0.1, -0.3], "r²SCAN+rVV10": [-0.6, -1.3, -1.8], "optB88-vdW": [0.0, 0.0, 0.0], "RPBE": [-14.9, -13.1, -11.9], "range": [14.9, 13.1, 11.9], "range_without_RPBE": [0.6, 1.3, 1.8]}}}, "in_rev-vdW-DF2": {"apart": {"CoCp(CO)2*": "Co to 1 Co and 2 Si; C to 1 Si (×2)"}, "along_the_path": {"before": {"eV_against_the_top_on_the_structures_mesh": -0.1, "parting_Co1–C2_Å": 1.95, "bonded": "Co to 1 Co and 2 Si; C to 1 Si (×2); C to 1 Co"}, "top": {"eV_against_the_top_on_the_structures_mesh": 0.0, "parting_Co1–C2_Å": 2.04, "bonded": "Co to 1 Co and 2 Si; C to 1 Si (×2); C to 1 Co"}, "after": {"eV_against_the_top_on_the_structures_mesh": -0.28, "parting_Co1–C2_Å": 2.9, "bonded": "Co to 1 Co and 3 Si; C to 1 Co and 1 Si (×2)"}}, "at_the_top": {"bonds_to_the_slab_Å": {"Co1–Si(s)": [2.51, 2.55], "Co1–Co(s)": [2.59], "C4–Si(s)": [2.3], "C6–Co(s)": [2.12], "C8–Si(s)": [2.01]}, "own_bonds_Å": {"Co1–C2": 2.04, "Co1–C4": 2.25, "C2–C4": 1.46, "C4–C6": 1.51, "C6–C8": 1.52, "C2–C10": 1.42, "C8–C10": 1.44, "Co1–C12": 1.77, "C12–O13": 1.16, "Co1–C14": 1.76, "C14–O15": 1.16}, "bader_charge_e": -0.88, "bader_charges_e": {"Co1": 0.43, "C2": -0.09, "C4": -0.25, "C6": -0.18, "C8": -0.48, "C10": -0.04, "C12": 0.88, "O13": -1.13, "C14": 0.82, "O15": -1.12}, "work_function_eV": {"the_layer_alone": 4.3, "with_it": 4.38}, "wavenumbers_cm-1": "52i 34 55 82 87 96 110 125 148 166 223 274 363 390 419 477 496 520 524 573 592 732 759 776 804 851 861 933 950 984 1014 1046 1058 1153 1192 1263 1334 1375 1929 1962 2863 2940 3060 3082 3102", "to_the_nearest_spectators_Å": ["H9–H(l) 2.38", "H5–H(l) 2.79", "O13–H(l) 2.84"], "structure_Å": "Co1 0.00 0.00 1.83; C2 -1.22 0.93 3.18; H3 -0.90 0.55 4.15; C4 -2.18 0.28 2.30; H5 -2.69 -0.64 2.60; C6 -2.98 1.36 1.60; H7 -4.01 1.33 2.01; C8 -2.24 2.65 1.92; H9 -2.89 3.47 2.28; C10 -1.18 2.30 2.83; H11 -0.49 3.02 3.27; C12 -0.04 -1.60 2.60; O13 -0.05 -2.57 3.23; C14 1.52 0.55 2.53; O15 2.45 0.82 3.17; Co(s) 0.28 -0.39 -0.71; Si(s) -1.80 -0.35 0.12; Si(s) 1.26 1.44 0.15; Co(s) -3.01 1.49 -0.52; Si(s) -1.84 3.41 0.10; H(l) -2.78 5.43 0.93; H(l) -2.58 -2.87 0.92; H(l) -0.41 -4.17 0.91"}}, "notes": ["CoCp(CO)2* is bound differently on the clean face (Co to 1 Co and 1 Si; C to 1 Co), so the two faces' values are of unlike states.", "In RPBE the reactant lies above the free molecule at this structure, so barriers and rates from that state mean little there."], "run_times": ["a search for a fragment's layers with the learned potential PET-MAD (179 atoms): 4,039 s on 16 vCPUs (Intel Xeon).", "anneals by molecular dynamics, and relaxations with a learned potential, and not DFT (156 atoms): 36 s on one shared H100.", "relaxations with a learned potential, and not DFT (156 atoms): 1 s on one shared H100.", "rev-vdW-DF2 relaxation of a slab in our DFT code, 4 runs (156 atoms): 91 to 229 s each on 16 vCPUs (AMD EPYC, Intel Xeon).", "rev-vdW-DF2 single point on a slab in our DFT code, with a search for lower electronic states, 3 runs (156 atoms): 46 to 965 s each on 16 vCPUs (AMD EPYC, Intel Xeon).", "a search for a fragment's poses with the learned potential PET-MAD (159 atoms): 2,742 s on 16 vCPUs (AMD EPYC).", "a search for a step's saddles with the learned potential PET-MAD, 3 runs (159 to 171 atoms): 4,594 to 10,193 s each on 16 vCPUs (AMD EPYC).", "a search for a fragment's poses among spectators with the learned potential PET-MAD (171 atoms): 2,011 s on 16 vCPUs (Intel Xeon).", "rev-vdW-DF2 search for a saddle and its ends in our DFT code, with the learned potential PET-MAD choosing the steps, 2 runs (171 atoms): 1,937 to 8,342 s each on 16 vCPUs (AMD EPYC, Intel Xeon).", "r²SCAN+rVV10 single point on a slab in our DFT code, with a search for lower electronic states, 2 runs (156 to 171 atoms): 322 to 552 s each on 16 vCPUs (AMD EPYC, Intel Xeon).", "optB88-vdW single point on a slab in our DFT code, with a search for lower electronic states, 2 runs (156 to 171 atoms): 104 to 147 s each on 16 vCPUs (Intel Xeon).", "RPBE single point on a slab in our DFT code, with a search for lower electronic states, 2 runs (156 to 171 atoms): 88 to 169 s each on 16 vCPUs (Intel Xeon).", "rev-vdW-DF2 single point on a slab in our DFT code, with a search for lower electronic states (171 atoms): 1,056 s on 32 vCPUs (Intel Xeon).", "rev-vdW-DF2 force constants of an adsorbate by finite differences in our DFT code (171 atoms): 1,556 s on 16 vCPUs (AMD EPYC).", "a run of our DFT code that needed more memory, 2 runs (171 atoms): 1,363 to 2,951 s each on 16 vCPUs (Intel Xeon).", "rev-vdW-DF2 force constants of an adsorbate by finite differences in our DFT code, 2 runs (171 atoms): 783 to 1,125 s each on 32 vCPUs (AMD EPYC)."]}